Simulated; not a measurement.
{"formula": "La12Co6Cu", "space_group": "Im-3", "property": "magnetic ground state among collinear orders", "method": {"name": "r²SCAN", "program": "dft", "known_error": "On metals of V to Ni other than oxides and halides in our tests, it told rightly whether a magnet has a net moment or is an antiferromagnet in 82 of 96, made strong magnets' net moments 14% too large on average, and gave moments to 13 of 22 that have no magnetic order. Its competing phases and elements may have used any of our builds. Put on one zero, their energies agreed within 0.13 meV per atom in nine of ten, but about one magnetic run in fifty ended in another state."}, "notes": ["The moments are spins alone, and a site's is that within a sphere whose radius is about 0.4 of its atom's shortest bond.", "Moments that are too large can reverse the polarisation's sign, as they do in iron.", "r²SCAN puts the magnetic metals Cr, Fe and Co too low in energy beside many of their compounds, so one that has been made can seem unstable, most of all where that element is among its competing phases.", "In our tests r²SCAN made most magnetic metals' net moments too large, a few by over half. A weak moment can be several times too large, and even a large one may not be real."], "caution": "Some of these results are doubtful; see the notes after them.", "structure": {"cell": {"a": 10.107}, "sites": [["La", "24g", 0, 0.1919, 0.3083], ["Co", "12e", 0.1127, 0, 0.5], ["Cu", "2a", 0, 0, 0]], "relaxed_in": "r²SCAN", "starting_structure": "a calculated one from the Alexandria database"}, "values": {"magnetic_order": "ferrimagnetic", "kind_of_order_is_decided_in_this_method": false, "net_moment_μB_per_formula_unit": 0.76, "magnetisation_T": 0.017, "site_moments_μB": {"La": [0.0, -0.07], "Co": [0.89, 0.85, -0.94]}, "spin_polarisation_at_fermi_level_percent": -3, "list_of_orders": [{"order": "the ground state's order (spins opposed in 2/3 of the Co–Co pairs at 4.08 Å and 2/3 at 6.49 Å)", "energy_meV_per_magnetic_atom": -18.3}, {"order": "spins opposed in 1/3 of the Co–Co pairs at 4.08 Å and 2/3 at 6.49 Å", "energy_meV_per_magnetic_atom": -12.9}, {"order": "spins opposed in all of the Co–Co pairs at 4.08 Å and half at 6.49 Å (0.9 μB on only 2/3 of the Co)", "energy_meV_per_magnetic_atom": -8.0}, {"order": "spins opposed in all of the Co–Co pairs at 4.08 Å and all at 6.49 Å (0.9 μB on only 2/3 of the Co)", "energy_meV_per_magnetic_atom": -6.8}, {"order": "parallel spins", "energy_meV_per_magnetic_atom": 0}]}, "ground_state": {"method": "r²SCAN", "program": "dft", "energy_above_hull_meV_per_atom": 92}, "notes_on_the_results": {"notes": ["By their coarse meshes of k-points, the list's energies can be several meV off.", "The polarisation is averaged over about 0.1 eV, and is negative since it favours the minority spin.", "The magnetic order is undecided, since the lowest states are too close to rank with confidence. One of them has opposed spins and no net moment, and the values are for another. Spins are parallel out to 2.28 Å, and opposed in 2/3 of the Co–Co pairs at 4.08 Å.", "This is the lowest state found from 11 collinear starts. The list's distances and energies, per Co, are from rougher runs with fewer k-points, on the structure relaxed from parallel spins. With the full k-points, and relaxed only where that promised a gain, this state lies 18.2 meV per Co below parallel spins. Relaxing this order promised next to no gain, so its structure is the one to which the parallel start relaxed. The list leaves out further states, from −2.5 up.", "By our own fit to the orders' energies, the couplings compete. So a non-collinear order, which this search leaves out, is likely to be lower."]}}